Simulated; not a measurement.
{"material": "KNbO₃/K₀.₅Ag₀.₅TaO₃ on KNbO₃(001)", "family": "junctions of perovskite oxides", "design": {"substrate": "KNbO3", "face": "001", "first": "KNbO3", "second": "K0.5Ag0.5TaO3"}, "junction": "KNbO₃/K₀.₅Ag₀.₅TaO₃ on KNbO₃(001)", "structure": "perovskite", "substrate": "KNbO₃", "face": "(001)", "method": {"program": "dft", "version": "0.2.0 for most permittivities and relaxations of superlattices", "settings": "PAW at 520 eV. Each layer is relaxed in r²SCAN as a strained bulk crystal. Its band edges are those of a dielectric-dependent hybrid, which is PBE0 with its share of exact exchange set once to the inverse of the layer's electronic permittivity in r²SCAN. r²SCAN adds the shifts from a finer k-mesh and from spin–orbit coupling. The potentials at the atoms of an r²SCAN superlattice line up the two layers, whose middles are held while the interfaces relax, and the barriers are the mean of its two interfaces'."}, "check_against_measurements": {"summary": "The barrier for holes was compared with five measured junctions (Schafranek et al., 2011; Treske et al., 2015; Baniecki et al., 2017; Kim et al., 2019; Hoffmann et al., 2026), which are too few for a verdict. Two of the five are photoemission values that their authors think 0.3 and 0.4 eV too small, and two more junctions were left out since laboratories disagree. Its mean error was 0.58 eV in a value, more than the measured values' mean size of 0.34 eV, and 0.43 eV in a change between two junctions, which beats predicting no change (0.73 eV) only through one of the five. Two barriers calculated as 1.1 eV were measured as 0.16 and 0.30 eV, and one calculated as −0.54 eV as 0.15 eV. HSE06, which hadn't been chosen beforehand, did better on the same five, with 0.37 eV in a value and 0.16 eV in a change. The barrier for electrons did worse than predicting no change, with a mean error of 1.2 eV on six junctions, whose values were derived from valence offsets and gaps, or from tunnelling fits that their authors call underestimates (Kim et al., 2017 and 2019; Cho et al., 2021). Alloys and the gaps are unchecked.", "properties": {"barrier for holes": {"bar": "missed, with too few cases, an error in a change of 0.43 eV, against a bar of 0.35 and 0.73 for predicting no change, and an error in a value of 0.58 eV, against a bar of 0.17", "least_change_taken_as_resolved": "0.75 eV"}}, "failed": {"barrier for electrons": "an error in a change of 0.83 eV, against a bar of 0.13 and 0.27 for predicting no change"}}, "warnings": "An alloy is one small ordered cell, the interfaces are undoped, and the atoms don't vibrate. Whether a layer could be grown, or would relax its strain, separate or take another structure, is untested. Each bulk layer keeps a centre of inversion, so a ferroelectric is calculated unpolarised. The superlattice's free planes can polarise. In five junctions with a titanate, barring their moves in the plane changed the r²SCAN line-up by up to 0.05 eV. Relaxed in the DFT code's r²SCAN, eleven alloys' lattice constants lay from 0.1% below to 0.8% above the interpolated ones, so an alloy's strains can be out by that much. Two B cations in equal amounts are in rock-salt order, whose gap may be far from a random alloy's. The layers share an AO plane at one interface and a BO₂ plane at the other, and the barriers are the mean of the two. Those planes leave no charge even where the cations' valences differ, so any electron gas is left out.", "definitions": "The barrier for electrons is the second layer's conduction edge less the first's, and that for holes is the first's valence edge less the second's. Of the four methods, the last is the result, and the only one that the check against measurements speaks of. The substrate only sets the lattice in the plane. Strain is positive under tension, against a lattice that in an alloy is interpolated linearly between calculated ones.", "barriers_from_the_first_layer_into_the_second_eV": {"r²SCAN": {"electrons": 0.745, "holes": -0.136}, "HSE06": {"electrons": 0.833, "holes": -0.14}, "dielectric-dependent hybrid": {"electrons": 0.857, "holes": -0.06}, "that hybrid with spin–orbit coupling": {"electrons": 0.75, "holes": -0.063}}, "calculated_alignment": "between straddling and staggered, as one barrier is under 0.1 eV", "layers": [{"material": "KNbO₃", "is_an_ordered_model_of_an_alloy": false, "strains_along_the_cell_vectors_in_the_plane_percent": [0.0, 0.0], "principal_strains_in_the_plane_percent": [0.0, 0.0], "strain_along_the_growth_percent": 0.0, "mean_bonds_A": {"Nb–O": 1.998}, "mean_B_O_B_angles_degrees": {"in the plane": 180.0, "across the plane": 180.0}, "electronic_permittivity_r2scan": 5.73, "share_of_exact_exchange": 0.174, "orbitals_of_the_edges_r2scan": {"valence": {"O 2p": 1.0}, "conduction": {"Nb 4d": 1.0}}, "gap_eV": {"r²SCAN": 1.947, "HSE06": 2.828, "dielectric-dependent hybrid": 2.934, "that hybrid with spin–orbit coupling": 2.889}, "structure_before_relaxing_A": {"symbols": ["O", "O", "O", "O", "O", "O", "O", "O", "O", "O", "O", "O", "Nb", "Nb", "Nb", "Nb", "K", "K", "K", "K"], "cell": [[5.652, 0.0, 0.0], [0.0, 5.652, 0.0], [0.0, 0.0, 7.992]], "positions": [[1.2717, 1.5543, -0.199828], [4.0977, 1.2717, 0.199828], [1.5543, 4.3803, -0.199828], [4.3803, 4.0977, 0.199828], [0.28256, 0.0, 1.998], [2.54344, 2.826, 1.998], [1.2717, 1.5543, 4.195828], [4.0977, 1.2717, 3.796172], [1.5543, 4.3803, 4.195828], [4.3803, 4.0977, 3.796172], [-0.28256, 0.0, 5.994], [3.10856, 2.826, 5.994], [0.0, 0.0, 0.0], [2.826, 2.826, 0.0], [0.0, 0.0, 3.996], [2.826, 2.826, 3.996], [2.826, 0.0, 1.998], [0.0, 2.826, 1.998], [2.826, 0.0, 5.994], [0.0, 2.826, 5.994]]}, "structure_after_relaxing_A": {"symbols": ["O", "O", "O", "O", "O", "O", "O", "O", "O", "O", "O", "O", "Nb", "Nb", "Nb", "Nb", "K", "K", "K", "K"], "cell": [[5.652, 0.0, 0.0], [0.0, 5.652, 0.0], [0.0, 0.0, 7.992261]], "positions": [[1.413109, 1.412932, 7.992041], [4.239109, 1.413068, 0.00022], [1.412891, 4.238932, 7.992041], [4.238891, 4.239068, 0.00022], [-0.000508, -0.000347, 1.998065], [2.826508, 2.825653, 1.998065], [1.413109, 1.412932, 3.99635], [4.239109, 1.413068, 3.99591], [1.412891, 4.238932, 3.99635], [4.238891, 4.239068, 3.99591], [5.652508, 0.000347, 5.994196], [2.825492, 2.826347, 5.994196], [0.0, -0.0, 0.0], [2.826, 2.826, 0.0], [0.0, -0.0, 3.99613], [2.826, 2.826, 3.99613], [2.825328, -0.000307, 1.998065], [0.000672, 2.825693, 1.998065], [2.826672, 0.000307, 5.994196], [-0.000672, 2.826307, 5.994196]]}}, {"material": "K₀.₅Ag₀.₅TaO₃", "is_an_ordered_model_of_an_alloy": true, "strains_along_the_cell_vectors_in_the_plane_percent": [0.96, 0.96], "principal_strains_in_the_plane_percent": [0.96, 0.96], "strain_along_the_growth_percent": 0.15, "mean_bonds_A": {"Ta–O": 1.993}, "mean_B_O_B_angles_degrees": {"in the plane": 180.0, "across the plane": 180.0}, "electronic_permittivity_r2scan": 5.33, "share_of_exact_exchange": 0.188, "orbitals_of_the_edges_r2scan": {"valence": {"O 2p": 0.835, "Ag 4d": 0.164}, "conduction": {"Ta 5d": 0.98, "Ag 4d": 0.019}}, "gap_eV": {"r²SCAN": 2.555, "HSE06": 3.522, "dielectric-dependent hybrid": 3.731, "that hybrid with spin–orbit coupling": 3.576}, "structure_before_relaxing_A": {"symbols": ["O", "O", "O", "O", "O", "O", "O", "O", "O", "O", "O", "O", "Ta", "Ta", "Ta", "Ta", "K", "Ag", "K", "Ag"], "cell": [[5.652, 0.0, 0.0], [0.0, 5.652, 0.0], [0.0, 0.0, 7.871529]], "positions": [[1.2717, 1.5543, -0.196782], [4.0977, 1.2717, 0.196782], [1.5543, 4.3803, -0.196782], [4.3803, 4.0977, 0.196782], [0.282608, 0.0, 1.967882], [2.543392, 2.826, 1.967882], [1.2717, 1.5543, 4.132547], [4.0977, 1.2717, 3.738982], [1.5543, 4.3803, 4.132547], [4.3803, 4.0977, 3.738982], [-0.282608, 0.0, 5.903647], [3.108608, 2.826, 5.903647], [0.0, 0.0, 0.0], [2.826, 2.826, 0.0], [0.0, 0.0, 3.935764], [2.826, 2.826, 3.935764], [2.826, 0.0, 1.967882], [0.0, 2.826, 1.967882], [2.826, 0.0, 5.903647], [0.0, 2.826, 5.903647]]}, "structure_after_relaxing_A": {"symbols": ["O", "O", "O", "O", "O", "O", "O", "O", "O", "O", "O", "O", "Ta", "Ta", "Ta", "Ta", "K", "Ag", "K", "Ag"], "cell": [[5.652, 0.0, 0.0], [0.0, 5.652, 0.0], [0.0, 0.0, 7.928667]], "positions": [[1.413683, 1.412317, 7.929105], [4.238673, 1.412673, -0.000329], [1.413327, 4.239327, 7.928996], [4.238317, 4.239683, -0.000438], [-0.000472, -9e-05, 1.982167], [2.826623, 2.826059, 1.982167], [1.413683, 1.412317, 3.963896], [4.238673, 1.412673, 3.964663], [1.413327, 4.239327, 3.964005], [4.238317, 4.239683, 3.964772], [5.652472, 9e-05, 5.9465], [2.825377, 2.825941, 5.9465], [0.0, 0.0, 0.0], [2.826, 2.826, 0.0], [0.0, 0.0, 3.964334], [2.826, 2.826, 3.964334], [2.826004, -1.3e-05, 1.982167], [-4.4e-05, 2.826005, 1.982167], [2.825996, 1.3e-05, 5.9465], [4.4e-05, 2.825995, 5.9465]]}}], "superlattice": {"thicknesses_A": {"K₀.₅Ag₀.₅TaO₃": 21.8, "KNbO₃": 26.0}, "atoms_held": [1, 3, 6, 8, 11, 14, 17, 20, 23, 26, 29, 31, 34, 36, 39, 42, 45, 48, 51, 53, 56, 59, 63, 66, 70, 73, 76, 79, 82, 85, 89, 92, 95, 98, 102, 105, 108, 111, 115, 118], "structure_before_relaxing_A": {"symbols": ["O", "O", "O", "O", "O", "O", "O", "O", "O", "O", "O", "O", "O", "O", "O", "O", "O", "O", "O", "O", "O", "O", "O", "O", "O", "O", "O", "O", "O", "O", "O", "O", "O", "Ta", "Ta", "Ta", "Ta", "Ta", "Ta", "Ta", "Ta", "Ta", "Ta", "Ta", "K", "K", "K", "Ag", "Ag", "Ag", "K", "K", "Ag", "Ag", "Ag", "O", "O", "O", "O", "O", "O", "O", "O", "O", "O", "O", "O", "O", "O", "O", "O", "O", "O", "O", "O", "O", "O", "O", "O", "O", "O", "O", "O", "O", "O", "O", "O", "O", "O", "O", "O", "O", "O", "O", "Nb", "Nb", "Nb", "Nb", "Nb", "Nb", "Nb", "Nb", "Nb", "Nb", "Nb", "Nb", "Nb", "K", "K", "K", "K", "K", "K", "K", "K", "K", "K", "K", "K", "K"], "cell": [[5.652, 0.0, 0.0], [0.0, 5.652, 0.0], [0.0, 0.0, 47.778682]], "positions": [[1.413683, 1.412317, 0.000438], [1.413683, 1.412317, 7.929105], [1.413683, 1.412317, 15.857772], [4.238673, 1.412673, 7.928338], [4.238673, 1.412673, 15.857005], [1.413327, 4.239327, 0.000329], [1.413327, 4.239327, 7.928996], [1.413327, 4.239327, 15.857663], [4.238317, 4.239683, 7.928229], [4.238317, 4.239683, 15.856896], [5.651528, 5.65191, 1.982167], [5.651528, 5.65191, 9.910834], [5.651528, 5.65191, 17.839501], [2.826623, 2.826059, 1.982167], [2.826623, 2.826059, 9.910834], [2.826623, 2.826059, 17.839501], [1.413683, 1.412317, 3.963896], [1.413683, 1.412317, 11.892563], [1.413683, 1.412317, 19.82123], [4.238673, 1.412673, 3.964663], [4.238673, 1.412673, 11.89333], [4.238673, 1.412673, 19.821997], [1.413327, 4.239327, 3.964005], [1.413327, 4.239327, 11.892672], [1.413327, 4.239327, 19.821339], [4.238317, 4.239683, 3.964772], [4.238317, 4.239683, 11.893439], [4.238317, 4.239683, 19.822106], [0.000472, 9e-05, 5.9465], [0.000472, 9e-05, 13.875167], [2.825377, 2.825941, 5.9465], [2.825377, 2.825941, 13.875167], [2.825377, 2.825941, 21.803834], [-0.0, -0.0, -0.0], [-0.0, -0.0, 7.928667], [-0.0, -0.0, 15.857334], [2.826, 2.826, 7.928667], [2.826, 2.826, 15.857334], [-0.0, -0.0, 3.964334], [-0.0, -0.0, 11.893001], [-0.0, -0.0, 19.821668], [2.826, 2.826, 3.964334], [2.826, 2.826, 11.893001], [2.826, 2.826, 19.821668], [2.826004, 5.651987, 1.982167], [2.826004, 5.651987, 9.910834], [2.826004, 5.651987, 17.839501], [5.651956, 2.826005, 1.982167], [5.651956, 2.826005, 9.910834], [5.651956, 2.826005, 17.839501], [2.825996, 1.3e-05, 5.9465], [2.825996, 1.3e-05, 13.875167], [4.4e-05, 2.825995, 5.9465], [4.4e-05, 2.825995, 13.875167], [4.4e-05, 2.825995, 21.803834], [1.413109, 1.412932, 23.80168], [1.413109, 1.412932, 31.793941], [1.413109, 1.412932, 39.786202], [4.239109, 1.413068, 23.80212], [4.239109, 1.413068, 31.794381], [4.239109, 1.413068, 39.786642], [4.239109, 1.413068, 0.00022], [1.412891, 4.238932, 23.80168], [1.412891, 4.238932, 31.793941], [1.412891, 4.238932, 39.786202], [4.238891, 4.239068, 23.80212], [4.238891, 4.239068, 31.794381], [4.238891, 4.239068, 39.786642], [4.238891, 4.239068, 0.00022], [5.651492, 5.651653, 25.799965], [5.651492, 5.651653, 33.792226], [5.651492, 5.651653, 41.784487], [2.826508, 2.825653, 25.799965], [2.826508, 2.825653, 33.792226], [2.826508, 2.825653, 41.784487], [1.413109, 1.412932, 27.79825], [1.413109, 1.412932, 35.790511], [1.413109, 1.412932, 43.782772], [4.239109, 1.413068, 27.79781], [4.239109, 1.413068, 35.790071], [4.239109, 1.413068, 43.782332], [1.412891, 4.238932, 27.79825], [1.412891, 4.238932, 35.790511], [1.412891, 4.238932, 43.782772], [4.238891, 4.239068, 27.79781], [4.238891, 4.239068, 35.790071], [4.238891, 4.239068, 43.782332], [0.000508, 0.000347, 21.803835], [0.000508, 0.000347, 29.796096], [0.000508, 0.000347, 37.788357], [0.000508, 0.000347, 45.780618], [2.825492, 2.826347, 29.796096], [2.825492, 2.826347, 37.788357], [2.825492, 2.826347, 45.780618], [-0.0, -0.0, 23.8019], [-0.0, -0.0, 31.794161], [-0.0, -0.0, 39.786422], [2.826, 2.826, 23.8019], [2.826, 2.826, 31.794161], [2.826, 2.826, 39.786422], [2.826, 2.826, 0.0], [-0.0, -0.0, 27.79803], [-0.0, -0.0, 35.790291], [-0.0, -0.0, 43.782552], [2.826, 2.826, 27.79803], [2.826, 2.826, 35.790291], [2.826, 2.826, 43.782552], [2.825328, 5.651693, 25.799965], [2.825328, 5.651693, 33.792226], [2.825328, 5.651693, 41.784487], [0.000672, 2.825693, 25.799965], [0.000672, 2.825693, 33.792226], [0.000672, 2.825693, 41.784487], [2.826672, 0.000307, 21.803835], [2.826672, 0.000307, 29.796096], [2.826672, 0.000307, 37.788357], [2.826672, 0.000307, 45.780618], [5.651328, 2.826307, 29.796096], [5.651328, 2.826307, 37.788357], [5.651328, 2.826307, 45.780618]]}, "structure_after_relaxing_A": {"symbols": ["O", "O", "O", "O", "O", "O", "O", "O", "O", "O", "O", "O", "O", "O", "O", "O", "O", "O", "O", "O", "O", "O", "O", "O", "O", "O", "O", "O", "O", "O", "O", "O", "O", "Ta", "Ta", "Ta", "Ta", "Ta", "Ta", "Ta", "Ta", "Ta", "Ta", "Ta", "K", "K", "K", "Ag", "Ag", "Ag", "K", "K", "Ag", "Ag", "Ag", "O", "O", "O", "O", "O", "O", "O", "O", "O", "O", "O", "O", "O", "O", "O", "O", "O", "O", "O", "O", "O", "O", "O", "O", "O", "O", "O", "O", "O", "O", "O", "O", "O", "O", "O", "O", "O", "O", "O", "Nb", "Nb", "Nb", "Nb", "Nb", "Nb", "Nb", "Nb", "Nb", "Nb", "Nb", "Nb", "Nb", "K", "K", "K", "K", "K", "K", "K", "K", "K", "K", "K", "K", "K"], "cell": [[5.652, 0.0, 0.0], [0.0, 5.652, 0.0], [0.0, 0.0, 47.778682]], "positions": [[1.41257, 1.411528, -0.004962], [1.413683, 1.412317, 7.929105], [1.413713, 1.412248, 15.859138], [4.238673, 1.412673, 7.928338], [4.238566, 1.412605, 15.858506], [1.412214, 4.240116, -0.005071], [1.413327, 4.239327, 7.928996], [1.413357, 4.239396, 15.859029], [4.238317, 4.239683, 7.928229], [4.23821, 4.239751, 15.858397], [5.652789, 5.65191, 1.980359], [5.651528, 5.65191, 9.910834], [5.651663, 5.65191, 17.84236], [2.826309, 2.826059, 1.981874], [2.826623, 2.826059, 9.910834], [2.82636, 2.826059, 17.842363], [1.414115, 1.412232, 3.96301], [1.413683, 1.412317, 11.892563], [1.413732, 1.412237, 19.826899], [4.238995, 1.41259, 3.963108], [4.238673, 1.412673, 11.89333], [4.238569, 1.4126, 19.827123], [1.413759, 4.239412, 3.963119], [1.413327, 4.239327, 11.892672], [1.413376, 4.239407, 19.827008], [4.238639, 4.239766, 3.963217], [4.238317, 4.239683, 11.893439], [4.238213, 4.239756, 19.827232], [0.000438, 9e-05, 5.945605], [0.000472, 9e-05, 13.875167], [2.825746, 2.825941, 5.946486], [2.825377, 2.825941, 13.875167], [2.826094, 2.825941, 21.80989], [0.000408, 0.0, -0.00109], [0.0, 0.0, 7.928667], [-3.3e-05, 0.0, 15.859235], [2.826, 2.826, 7.928667], [2.825944, 2.826, 15.859236], [0.000405, 0.0, 3.963299], [0.0, 0.0, 11.893001], [-3.9e-05, 0.0, 19.826974], [2.826314, 2.826, 3.964211], [2.826, 2.826, 11.893001], [2.826059, 2.826, 19.826978], [2.826491, 5.651987, 1.97322], [2.826004, 5.651987, 9.910834], [2.825959, 5.651987, 17.843195], [5.652077, 2.826005, 1.985142], [5.651956, 2.826005, 9.910834], [5.651925, 2.826005, 17.842065], [2.826162, 1.3e-05, 5.945384], [2.825996, 1.3e-05, 13.875167], [0.000135, 2.825995, 5.948806], [4.4e-05, 2.825995, 13.875167], [0.000359, 2.825995, 21.805005], [1.413166, 1.412914, 23.798334], [1.413109, 1.412932, 31.793941], [1.413147, 1.412892, 39.786133], [4.239194, 1.413113, 23.799036], [4.239109, 1.413068, 31.794381], [4.239203, 1.413026, 39.786657], [4.240604, 1.411741, -0.004135], [1.412948, 4.23895, 23.798334], [1.412891, 4.238932, 31.793941], [1.412929, 4.238972, 39.786133], [4.238976, 4.239023, 23.799036], [4.238891, 4.239068, 31.794381], [4.238985, 4.23911, 39.786657], [4.240386, 4.240395, -0.004135], [5.652715, 5.651653, 25.795501], [5.651492, 5.651653, 33.792226], [5.65299, 5.651653, 41.785034], [2.82549, 2.825653, 25.795503], [2.826508, 2.825653, 33.792226], [2.825315, 2.825653, 41.783881], [1.41321, 1.412945, 27.7951], [1.413109, 1.412932, 35.790511], [1.413319, 1.412928, 43.782595], [4.239247, 1.413093, 27.794128], [4.239109, 1.413068, 35.790071], [4.239392, 1.413058, 43.781024], [1.412992, 4.238919, 27.7951], [1.412891, 4.238932, 35.790511], [1.413101, 4.238936, 43.782595], [4.239029, 4.239043, 27.794128], [4.238891, 4.239068, 35.790071], [4.239174, 4.239078, 43.781024], [-0.000181, 0.000347, 21.809884], [-0.000397, 0.000347, 29.79425], [0.000508, 0.000347, 37.788357], [-0.000557, 0.000347, 45.78135], [2.826531, 2.826347, 29.794253], [2.825492, 2.826347, 37.788357], [2.827308, 2.826347, 45.779075], [9.1e-05, 0.0, 23.79663], [0.0, 0.0, 31.794161], [0.000205, 0.0, 39.787061], [2.826032, 2.826, 23.796633], [2.826, 2.826, 31.794161], [2.825911, 2.826, 39.786603], [2.826461, 2.826, -0.001346], [0.000113, 0.0, 27.795265], [0.0, 0.0, 35.790291], [0.000243, 0.0, 43.783371], [2.826108, 2.826, 27.795267], [2.826, 2.826, 35.790291], [2.826253, 2.826, 43.782125], [2.826077, 5.651693, 25.797921], [2.825328, 5.651693, 33.792226], [2.826134, 5.651693, 41.784094], [0.00014, 2.825693, 25.790016], [0.000672, 2.825693, 33.792226], [0.000144, 2.825693, 41.784555], [2.825924, 0.000307, 21.822745], [2.826117, 0.000307, 29.79481], [2.826672, 0.000307, 37.788357], [2.826336, 0.000307, 45.77329], [5.652016, 2.826307, 29.79433], [5.651328, 2.826307, 37.788357], [5.652314, 2.826307, 45.780759]]}}, "run_times": ["r²SCAN relaxation of a strained layer in the DFT code, 4 runs (20 atoms): 16 to 50 s each on 16 vCPUs (AMD EPYC, Intel Xeon).", "r²SCAN bands and permittivity of a strained layer in the DFT code, 2 runs (20 atoms): 78 to 198 s each on 16 vCPUs (Intel Xeon).", "r²SCAN, HSE06, dielectric-dependent hybrid and spin–orbit levels of a strained layer in the DFT code, 2 runs (20 atoms): 92 to 278 s each on 16 vCPUs (AMD EPYC, Intel Xeon).", "r²SCAN relaxation of the superlattice (120 atoms): 191 s on 16 vCPUs (AMD EPYC)."]}